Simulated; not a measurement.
{"formula": "BiGaIr2S6", "space_group": "P2_1/m", "property": "point defect", "of": {"defect": "Ir on Ga's site"}, "method": {"name": "r²SCAN supercell at one k-point, searched from several starting structures in PBEsol, corrected for its size, and set against HSE06's band edges", "program": "VASP 6.6.1, with our DFT code for the band edges and the permittivity, and pydefect 0.10.1 for the correction"}, "notes": ["Charges from +2 to −4 were calculated, in a supercell of 60 atoms whose images lie 10.6 Å apart. There, at one mean-value k-point, away from Γ, VASP relaxed 25 defect structures with PBEsol, and then, with r²SCAN, the best at each charge that the defect held. A relaxation stops, often at its first step in the second functional, once it is predicted to gain under 4 meV more in the first or 8 meV in the second, and that gain is counted. One that runs out of steps may have up to 50 meV left. The size correction (after Kumagai and Oba) uses a static permittivity of 13 to 26 by axis."], "caution": "Some of these results are doubtful; see the notes after them.", "structure": {"cell": {"a": 10.56, "b": 3.683, "c": 11.565, "beta": 116.24}, "sites": [["Bi", "2e", 0.0995, 0.25, 0.372], ["Ga", "2e", 0.6623, 0.25, 0.9211], ["Ir", "2e", 0.2516, 0.25, 0.7526], ["Ir", "2e", 0.4572, 0.25, 0.3532], ["S", "2e", 0.0499, 0.25, 0.7963], ["S", "2e", 0.2537, 0.25, 0.1446], ["S", "2e", 0.4587, 0.25, 0.7228], ["S", "2e", 0.6322, 0.25, 0.5699], ["S", "2e", 0.6399, 0.25, 0.107], ["S", "2e", 0.8554, 0.25, 0.3917]], "relaxed_in": "r²SCAN", "starting_structure": "a calculated one from the Open Quantum Materials Database"}, "values": {"host_band_gap_eV": 1.65, "stable_charges": [1, 0, -2, -3, -4], "further_charges_may_be_stable": true, "transition_levels": [{"charges": "+1/0", "above_valence_band_eV": 0.38, "below_conduction_band_eV": 1.26}, {"charges": "0/-2", "above_valence_band_eV": 1.26, "below_conduction_band_eV": 0.38}, {"charges": "-2/-3", "above_valence_band_eV": 1.34, "below_conduction_band_eV": 0.31}, {"charges": "-3/-4", "above_valence_band_eV": 1.48, "below_conduction_band_eV": 0.17}], "formation_energy_with_fermi_level_at_valence_band_top_eV": {"+1": 1.49, "0": 1.87, "-1": 3.35, "-2": 4.4, "-3": 5.73, "-4": 7.21}, "formation_energy_with_fermi_level_in_mid_gap_eV": 1.87, "growth_for_these_energies": {"favours_the_defect": "most", "chemical_potentials_from_elements_at_0_K_eV": {"Ir": -0.34, "Ga": -1.12}, "in_equilibrium_with": ["the phases into which the crystal would decompose, in its place", "elemental Bi", "solid BiGa₂S₄ from the Materials Project", "solid BiIr₄S₈ (structure by analogy)"]}, "opposite_growth": {"chemical_potentials_from_elements_at_0_K_eV": {"Ir": -1.0, "Ga": -1.61}, "in_equilibrium_with": ["the phases into which the crystal would decompose, in its place", "solid BiGa₂S₄ from the Materials Project", "solid BiIr₄S₈ (structure by analogy)", "solid IrS₂ from the Materials Project"], "adds_to_formation_energy_eV": 0.17}, "unpaired_electrons": {"+1": 1, "0": 0, "-2": 0, "-3": 1, "-4": 0}, "capture_of_a_carrier": {"charge_before": -2, "captures": "hole", "zero_phonon_line_eV": 1.05, "relaxation_energy_eV": 0.28, "mean_phonon_energy_meV": 17, "huang_rhys_factor": 16.8, "classical_barrier_to_nonradiative_capture_eV": 0.52, "emission_peak_if_radiative_eV": 0.77, "emission_width_at_300_K_eV": 0.29}}, "ground_state": {"method": "r²SCAN", "program": "our DFT code", "energy_above_hull_meV_per_atom": 28, "magnetic_order": "none"}, "notes_on_the_results": {"notes": ["Aligned by the mean electrostatic potential, HSE06's valence-band top lies 0.45 eV below r²SCAN's, and its conduction-band bottom 0.24 eV above r²SCAN's, whose gap is 0.96 eV with the supercell's settings. These values leave out spin–orbit coupling, which narrows the ground state's gap by 0.07 eV. Unless it is said below, a deep level stays put while those edges move, so its depth changes by that edge's shift.", "The level (0/−2) takes more than one electron at once (negative U), and there the charge −1 lies 0.22 eV higher. It isn't clear whether one of its orbitals shifts with a band edge from r²SCAN to HSE06, which leaves its level (+2/+1) unsettled.", "At a charge of 0, it has 6 S at 2.26 to 2.73 Å, where Ga had 4 S at 2.26 to 2.35 Å, and lies 0.9 Å off the site. At a charge of +1, with one unpaired electron and 75% of the atoms' spin on one S and two Ir, it has 6 S at 2.23 to 2.66 Å, where Ga had 4 S at 2.26 to 2.35 Å, and lies 1.0 Å off the site. At a charge of +2, it has 4 S at 2.25 to 2.39 Å, where Ga had 4 S at 2.26 to 2.35 Å, and lies 0.7 Å off the site. At a charge of −2, it has 5 S at 2.27 to 2.49 Å, where Ga had 4 S at 2.26 to 2.35 Å, and lies 0.5 Å off the site, and one S atom has moved 1.0 Å towards the defect's site. At a charge of −3, with one unpaired electron and 58% of the atoms' spin on one Ir, it has 5 S at 2.28 to 2.49 Å, where Ga had 4 S at 2.26 to 2.35 Å, and lies 0.5 Å off the site, and one S atom has moved 1.0 Å towards the defect's site.", "These energies put the crystal 28 meV per atom above its competing phases of other formulas, which is within the functional's error, so it is taken as level with them, which narrows the chemical potentials' range or fixes them.", "At a charge of −2 the defect can capture a hole from the valence-band top, which frees 1.05 eV. The atoms then move, by 4.8 amu^½ Å in mass-weighted distance, and give 0.28 eV to phonons, so the emission peaks at 0.77 eV. Of that relaxation, 0.03 eV is the correction for the cell's size, mostly for the ions' polarisation beyond it. The motion and its forces are only those within the cell. By the forces that set off that motion, the phonons' mean energy is 17 meV, and so the Huang–Rhys factor is 17. That makes the band 0.16 eV wide at half its height in the cold, and 0.29 eV at 300 K. The two states' parabolas cross 0.52 eV up, which is the classical barrier to capture without light. Any error in HSE06's gap passes into these energies. This capture is at the level (−1/−2), 1.05 eV above the valence-band top and 0.60 eV below the conduction-band bottom. That isn't among the levels above, since the state at a charge of −1 misses being stable by 0.22 eV where it comes nearest. In that state, with one unpaired electron and 52% of the atoms' spin on one Bi, it has 5 S at 2.28 to 2.49 Å, where Ga had 4 S at 2.26 to 2.35 Å, and lies 0.5 Å off the site, and one S atom has moved 0.9 Å towards the defect's site. Stiff modes rule the phonons' mean energy, so the Huang–Rhys factor is a lower bound. In our tests in GaN, this method's emission peaks were 0.15 to 0.9 eV too low.", "Where Ir has a partly filled d or f shell, its levels are less sure, since r²SCAN misplaces such a shell. This method has missed carriers that trap themselves on low-spin Co in its oxides, so it may miss one on Ir here, and a level near a band edge may in truth be deeper. That near the conduction-band bottom, and at so high a charge, (−3/−4) may not lie in the gap at all, given the error of the correction for the cell's size.", "The energy at a charge of +2 turns on whether one of its orbitals shifts with a band edge from r²SCAN to HSE06, so neither that nor its levels are settled. Whether a charge more positive than +1 is stable isn't known, since that turns on an energy that this method can't give.", "These numbers aren't settled, and are only for information. With the Fermi level at the valence-band top, the formation energy came out at 1.34 eV at a charge of +2. Counted from the valence-band top, the runs put the level (+2/+1) at 0.15 eV.", "The level (+1/0) lies inside r²SCAN's own valence band, and would leave the gap if it moved with that edge to HSE06's. The level (−3/−4) lies inside r²SCAN's own conduction band, and would leave the gap if it moved with that edge to HSE06's. The charge −3 is stable by only 0.07 eV, which is within this method's error, so it may not be stable at all. Its structure at a charge of −4 isn't described here, and may differ by bonds that are broken or made. An electron that might trap itself beside it wasn't sought. Only the nearest neighbours are listed, so longer bonds may be left out.", "The remaining notes are on the crystal's structure and ground state.", "Spin–orbit coupling narrows the gap in r²SCAN little, if at all. In our tests on such compounds of Pb, Bi or Po, that gap was typically 20 to 30% narrower than HSE06's, which may itself be too wide."], "on_the_method": {"known_error": "This sort of defect wasn't checked systematically, but donors' levels deeper than 0.1 eV were 0.4 eV from measured ones on average, and anion vacancies' 0.6 eV; formation energies were 0.5 eV off for Schottky and Frenkel pairs, nearly all in halides, and a like calculation of neutral oxygen vacancies was 0.8 eV off."}}, "run_times": {"this_property": ["Our DFT code, r²SCAN single point (20 atoms, 24 k-points): 22 s on 4 vCPUs (AMD EPYC).", "Our DFT code, r²SCAN single point (20 atoms, 100 k-points): 16 s on 16 vCPUs (AMD EPYC).", "Our DFT code, HSE06 single point with band energies (20 atoms, 48 k-points, bands at 4 k-points): 3.1 min on 32 vCPUs (AMD EPYC).", "Our DFT code, r²SCAN single point with band energies (20 atoms, 70 k-points, bands at 4 k-points): 10 s on 16 vCPUs (AMD EPYC).", "Our DFT code, r²SCAN DFPT Γ-point phonons, permittivity and Born charges with their ground state (20 atoms, 70 k-points, further k-points of its own for the field's response): 3.5 min on 16 vCPUs (AMD EPYC).", "pydefect, finite-size charge corrections, 30 runs: 2 to 4 s each on 4 vCPUs (AMD EPYC), summing to 76 s.", "Its runs, timed or not, include those on the perfect crystal, and any on an element, but not those behind its hull of competing phases."]}}